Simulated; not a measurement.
{"formula": "CrGePO", "space_group": "P4/nmm", "property": "altermagnetism and spin splitting", "method": {"name": "r²SCAN", "program": "dft", "known_error": "Its classing of a given order agreed with a second analysis for all 137 antiferromagnets in our tests, so it is as sure as the calculated order and structure."}, "notes": ["These values belong to the calculated collinear order, which may well not be the real one, and another order would have others.", "The remaining notes are on the crystal's structure and ground state.", "r²SCAN can give a metal moments that are too large, or that the real one lacks, and can choose the wrong order."], "caution": "The crystal's structure or ground state is in some doubt; see the notes after the results.", "values": {"is_altermagnet": false, "largest_spin_moment_within_a_sphere_μB": 2.93}, "structure": {"origin_choice": 2, "cell": {"a": 4.115, "c": 8.16}, "sites": [["Cr", "2c", 0.25, 0.25, 0.5248], ["Ge", "2a", 0.75, 0.25, 0], ["P", "2c", 0.25, 0.25, 0.8459], ["O", "2b", 0.75, 0.25, 0.5]], "relaxed_in": "r²SCAN", "starting_structure": "a calculated one from the Open Quantum Materials Database"}, "ground_state": {"method": "r²SCAN", "program": "dft", "energy_above_hull_meV_per_atom": 459, "magnetic_order": "antiferromagnetic"}, "notes_on_the_results": {"notes": ["In the calculated order, spins are opposed in 3/4 of the Cr–Cr pairs at 2.94 Å and in half at 4.12 Å. The real crystal's pattern can be another.", "It isn't an altermagnet, since a translation takes one spin's atoms to the other's, which makes the two spins' bands the same at every k-point. None of the orders that were searched is one.", "The remaining notes are on the crystal's structure and ground state.", "The crystal's relaxation moved far from the starting structure.", "In its magnetic order, a distortion strains the crystal by up to 0.3%, which is averaged out in the structure that is given."]}}